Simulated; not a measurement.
{"formula": "MgHgSn2P4", "space_group": "I-4", "property": "point defect", "of": {"defect": "Hg vacancy"}, "method": {"name": "HSE06 supercell at one k-point, with the atoms held where r²SCAN+rVV10 left them after a search in PBEsol, and corrected for its size", "program": "VASP 6.6.1, with our DFT code for the band gap and the permittivities, and pydefect 0.10.1 for the correction"}, "notes": ["Charges from +2 to −2 were calculated, in a supercell of 48 atoms whose images lie 10.9 Å apart. There, at one mean-value k-point, away from Γ, VASP relaxed 20 defect structures with PBEsol, and then, with r²SCAN+rVV10, the best at each charge that the defect held. A relaxation stops, often at its first step in the second functional, once it is predicted to gain under 4 meV more in the first or 8 meV in the second, and that gain is counted. One that runs out of steps may have up to 50 meV left. The size correction (after Kumagai and Oba) uses a static permittivity of 13.6 to 13.9 by axis.", "At a charge of 0 or above, the vacancy's holes can bond the anions around it in many ways. So further starting structures brought those anions together, or moved one towards the empty site. The most promising new structures, if any, were also relaxed in r²SCAN+rVV10, and count where it finds them clearly lower. A still lower one isn't ruled out.", "The remaining notes are on the crystal's structure and ground state.", "Without spin–orbit coupling, a narrow gap in r²SCAN+rVV10 of a compound of Sb, Te, Hg or Tl can be too wide as well as too narrow."], "caution": "Some of these results are doubtful; see the notes after them.", "values": {"host_band_gap_eV": 1.35, "stable_charges": [2, 1, -2], "further_charges_may_be_stable": true, "transition_levels": [{"charges": "+2/+1", "above_valence_band_eV": 0.5, "below_conduction_band_eV": 0.85}, {"charges": "+1/-2", "above_valence_band_eV": 0.65, "below_conduction_band_eV": 0.7}]}, "structure": {"cell": {"a": 5.889, "c": 11.505}, "sites": [["Mg", "2a", 0, 0, 0], ["Hg", "2c", 0, 0.5, 0.25], ["Sn", "2b", 0, 0, 0.5], ["Sn", "2d", 0, 0.5, 0.75], ["P", "8g", 0.2457, 0.2527, 0.6237]], "relaxed_in": "r²SCAN+rVV10", "starting_structure": "a calculated one from the Open Quantum Materials Database"}, "ground_state": {"method": "r²SCAN+rVV10", "program": "our DFT code", "energy_above_hull_meV_per_atom": 43, "magnetic_order": "none"}, "notes_on_the_results": {"notes": ["VASP then ran HSE06 on four of the defect's structures and on the perfect cell, with the atoms held. Those are the states that were stable in r²SCAN or might become so, and the hybrid hasn't tested any other charge. The valence-band top is the perfect cell's highest level, moved by r²SCAN's step from its k-point to the true top, and the gap of 1.3 eV is HSE06's by our DFT code. These values leave out spin–orbit coupling, which narrows the ground state's gap by 0.02 eV.", "As the Fermi level rises through the gap, the defect's charge goes from +2 to +1, then −2. (+2/+1) lies 0.50 eV above the valence-band top and 0.85 eV below the conduction-band bottom. (+1/−2) lies 0.65 eV above the valence-band top and 0.70 eV below the conduction-band bottom. It takes more than one electron at once (negative U), and there the charge 0 lies 0.03 eV higher and −1 lies 0.52 eV higher by a hydrogen-like estimate.", "Counting from the valence-band top, the study from r²SCAN+rVV10's energies, in the same gap, has (+2/+1) at 0.41 eV; (+1/−2) at 0.59 eV.", "At a charge of −2, its 4 nearest P (at first 2.56 Å away) move about 0.3 Å inwards. At a charge of +1, with one unpaired electron and 47% of the atoms' spin on two Sn, one P atom nearby moves 2.7 Å, into the empty site, and then has 3 P at 2.26 to 2.32 Å. At a charge of +2, one P atom nearby moves 2.7 Å, into the empty site, and then has 3 P at 2.27 to 2.31 Å.", "At a charge of +1 and +2 it has in effect become P on Hg's site beside a vacancy of P. No barrier to that change was calculated, so a plain vacancy may persist, with other levels. Only the nearest neighbours are listed, so longer bonds may be left out.", "The study in r²SCAN has these doubts, which the hybrid hasn't tested. With the Fermi level at the valence-band top, Mg on Hg's site and a distant vacancy of Mg together cost 0.5 eV less, so there this vacancy may turn into such a pair."], "on_the_method": {"known_error": "This sort of defect wasn't checked systematically, but donors' levels deeper than 0.1 eV were 0.3 eV from measured ones on average, and anion vacancies' 0.5 eV."}}, "run_times": {"this_property": ["Our DFT code, r²SCAN single point, 2 runs (8 atoms): 6 s (4×4×4 k-mesh) and 10 s (200 k-points) on 4 vCPUs (AMD EPYC).", "Our DFT code, r²SCAN single point with band energies, 2 runs (8 atoms, 4×4×4 k-mesh): 6 s (bands at 18 k-points) and 11 s (bands at 62 k-points) on 4 vCPUs (AMD EPYC).", "Our DFT code, HSE06 single point with band energies (8 atoms, 75 k-points, bands at 2 k-points): 27 s on 16 vCPUs (AMD EPYC 9R45).", "Our DFT code, r²SCAN single point with band energies (8 atoms, 5×5×5 k-mesh, bands at 4 k-points): 28 s on 4 vCPUs (AMD EPYC 7R43).", "Our DFT code, r²SCAN DFPT Γ-point phonons, permittivity and Born charges with their ground state (8 atoms, 128 k-points, 9×9×9 k-mesh for the density and further k-points of its own for the field's response): 85 s on 16 vCPUs (Intel Xeon).", "pydefect, finite-size charge corrections, 21 runs: 1 to 3 s each on 4 vCPUs (AMD EPYC), summing to 42 s.", "Its runs, timed or not, include those on the perfect crystal, and the semilocal search for the defect's structures."]}}